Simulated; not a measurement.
{"material": "amorphous In₂Zn₂O₅ on GaN", "family": "amorphous insulators on GaN and silicon carbide", "design": {"channel": "GaN", "host": "Zn", "guest": "In", "share": 0.5, "nitrogen": 0}, "what": "one periodic stack of amorphous In₂Zn₂O₅ and GaN(0001), with two interfaces", "formula": "Ga120In30Zn30H18N120O84", "method": "Quenched from the melt with the learned potential PET-MAD, and partly relaxed in r²SCAN with the channel's inner planes held. The barriers use this stack's line-up, HSE06 edges for the channel, and dielectric-dependent PBE0 edges for the vibrating glass. The channel is two mirrored halves, whose backs are capped with hydrogen and face each other across a gap.", "check_against_measurements": {"summary": "Barriers for holes were compared with 18 photoemission values from three groups, mostly of simple oxides on GaN. A change of insulator within one group's values was 0.63 eV off, against 1.03 eV for predicting no change, but among the metal oxides alone it was hardly better than predicting no change. Barriers for electrons failed the same check (1.6 eV off, no better than no change), and oxynitrides, the interface's own dipole and the other properties are unchecked.", "properties": {"barrier for holes": {"bar": "missed, with an error in a change of 0.63 eV, where 0.5 was allowed and predicting no change gives 1.03", "least_change_taken_as_resolved": "0.65 eV"}}, "failed": {"barrier for electrons": "an error in a change of 1.63 eV, against a bar of 0.50 and 1.60 for predicting no change"}}, "known_limit": "Against 12 measured cases on GaN and SiC, ten of this method's conduction edges were within about 0.8 eV, as often high as low. MgO's was about 3 eV too low, and that of an oxide of Al and Ti 1.5 eV too high. So a change in the barrier for electrons between insulators was no better than predicting none.", "caveats": ["By our own rule, a cell is partly crystallised if its cations' strongest Bragg peak is over half a perfect crystal's. Glassy ones have 0.15 to 0.4 of it, and some lie between.", "The hybrid's gaps of these glasses can miss those of real films by about 2 eV either way. Silica's is 9.9 eV against a measured 8.9 (Afanas'ev and Stesmans, 2000), and MgO's barriers on GaN are 2.3 eV for holes and 0.1 for electrons, against a measured 1.2 and 2.8 (Supardan and colleagues, 2019)."], "against_photoemission": "This very pair wasn't compared. In the check's ZnO on GaN, the barrier for holes is 0.71 eV below one group's measured value. This design may miss by another amount.", "quench_ps": 13.8, "partly_crystallised": false, "strongest_bragg_peak_of_the_cations": 0.397, "barriers_ev": {"electrons": -1.59, "holes": 0.873}, "r2scan_gap_at_one_k_point_ev": 1.157, "largest_force_left_ev_angstrom": 0.288, "structure_from_learned_potential": {"lattice_angstrom": [[9.567, 5.524, 0.0], [-9.567, 5.524, 0.0], [0.0, 0.0, 47.612]], "sites_fractional": [["Ga", 0.0012, 0.4987, 0.5904], ["Ga", 0.1652, 0.832, 0.5904], ["Ga", 1.0, 0.9997, 0.5892], ["Ga", 0.1653, 0.3328, 0.5878], ["Ga", 0.3341, 0.6685, 0.5878], ["Ga", 0.3331, 0.1647, 0.5885], ["Ga", 0.4981, 0.4978, 0.5883], ["Ga", 0.6697, 0.8361, 0.5878], ["Ga", 0.4993, 0.9991, 0.5893], ["Ga", 0.6658, 0.3324, 0.5905], ["Ga", 0.8337, 0.6665, 0.5901], ["Ga", 0.8325, 0.1667, 0.5898], ["N", 0.1664, 0.6672, 0.5759], ["N", 0.3317, 0.9971, 0.5759], ["N", 0.1666, 0.1658, 0.5756], ["N", 0.3328, 0.5005, 0.5753], ["N", 0.5014, 0.8343, 0.5753], ["N", 0.4995, 0.3321, 0.5756], ["N", 0.6672, 0.6656, 0.5761], ["N", 0.8357, 0.0019, 0.5753], ["N", 0.6655, 0.1665, 0.5762], ["N", 0.8337, 0.4997, 0.577], ["N", 0.9992, 0.832, 0.5763], ["N", 0.9984, 0.3326, 0.5756], ["Ga", 0.1662, 0.6668, 0.535], ["Ga", 0.3329, 0.9992, 0.535], ["Ga", 0.1666, 0.1663, 0.5347], ["Ga", 0.3334, 0.5001, 0.5345], ["Ga", 0.5002, 0.8338, 0.5345], ["Ga", 0.5002, 0.333, 0.5348], ["Ga", 0.6671, 0.6665, 0.5349], ["Ga", 0.8341, 0.0008, 0.5347], ["Ga", 0.6667, 0.1668, 0.5352], ["Ga", 0.8334, 0.4998, 0.5355], ["Ga", 0.0, 0.833, 0.5351], ["Ga", 0.9993, 0.3333, 0.5349], ["N", 0.0, 0.5, 0.5213], ["N", 0.1667, 0.8333, 0.5213], ["N", 0.0, 0.0, 0.5213], ["N", 0.1667, 0.3333, 0.5213], ["N", 0.3333, 0.6667, 0.5213], ["N", 0.3333, 0.1667, 0.5213], ["N", 0.5, 0.5, 0.5213], ["N", 0.6667, 0.8333, 0.5213], ["N", 0.5, 0.0, 0.5213], ["N", 0.6667, 0.3333, 0.5213], ["N", 0.8333, 0.6667, 0.5213], ["N", 0.8333, 0.1667, 0.5213], ["Ga", 0.0, 0.5, 0.4802], ["Ga", 0.1667, 0.8333, 0.4802], ["Ga", 0.0, 0.0, 0.4802], ["Ga", 0.1667, 0.3333, 0.4802], ["Ga", 0.3333, 0.6667, 0.4802], ["Ga", 0.3333, 0.1667, 0.4802], ["Ga", 0.5, 0.5, 0.4802], ["Ga", 0.6667, 0.8333, 0.4802], ["Ga", 0.5, 0.0, 0.4802], ["Ga", 0.6667, 0.3333, 0.4802], ["Ga", 0.8333, 0.6667, 0.4802], ["Ga", 0.8333, 0.1667, 0.4802], ["N", 0.1667, 0.6667, 0.4668], ["N", 0.3333, 1.0, 0.4668], ["N", 0.1667, 0.1667, 0.4668], ["N", 0.3333, 0.5, 0.4668], ["N", 0.5, 0.8333, 0.4668], ["N", 0.5, 0.3333, 0.4668], ["N", 0.6667, 0.6667, 0.4668], ["N", 0.8333, 1.0, 0.4668], ["N", 0.6667, 0.1667, 0.4668], ["N", 0.8333, 0.5, 0.4668], ["N", 0.0, 0.8333, 0.4668], ["N", 1.0, 0.3333, 0.4668], ["Ga", 0.1667, 0.6667, 0.4257], ["Ga", 0.3333, 1.0, 0.4257], ["Ga", 0.1667, 0.1667, 0.4257], ["Ga", 0.3333, 0.5, 0.4257], ["Ga", 0.5, 0.8333, 0.4257], ["Ga", 0.5, 0.3333, 0.4257], ["Ga", 0.6667, 0.6667, 0.4257], ["Ga", 0.8333, 1.0, 0.4257], ["Ga", 0.6667, 0.1667, 0.4257], ["Ga", 0.8333, 0.5, 0.4257], ["Ga", 0.0, 0.8333, 0.4257], ["Ga", 1.0, 0.3333, 0.4257], ["N", 0.0, 0.5, 0.4122], ["N", 0.1667, 0.8333, 0.4122], ["N", 0.0, 0.0, 0.4122], ["N", 0.1667, 0.3333, 0.4122], ["N", 0.3333, 0.6667, 0.4122], ["N", 0.3333, 0.1667, 0.4122], ["N", 0.5, 0.5, 0.4122], ["N", 0.6667, 0.8333, 0.4122], ["N", 0.5, 0.0, 0.4122], ["N", 0.6667, 0.3333, 0.4122], ["N", 0.8333, 0.6667, 0.4122], ["N", 0.8333, 0.1667, 0.4122], ["Ga", 0.0, 0.5, 0.3711], ["Ga", 0.1667, 0.8333, 0.3711], ["Ga", 0.0, 0.0, 0.3711], ["Ga", 0.1667, 0.3333, 0.3711], ["Ga", 0.3333, 0.6667, 0.3711], ["Ga", 0.3333, 0.1667, 0.3711], ["Ga", 0.5, 0.5, 0.3711], ["Ga", 0.6667, 0.8333, 0.3711], ["Ga", 0.5, 0.0, 0.3711], ["Ga", 0.6667, 0.3333, 0.3711], ["Ga", 0.8333, 0.6667, 0.3711], ["Ga", 0.8333, 0.1667, 0.3711], ["N", 0.1667, 0.6667, 0.3577], ["N", 0.3333, 1.0, 0.3577], ["N", 0.1667, 0.1667, 0.3577], ["N", 0.3333, 0.5, 0.3577], ["N", 0.5, 0.8333, 0.3577], ["N", 0.5, 0.3333, 0.3577], ["N", 0.6667, 0.6667, 0.3577], ["N", 0.8333, 1.0, 0.3577], ["N", 0.6667, 0.1667, 0.3577], ["N", 0.8333, 0.5, 0.3577], ["N", 0.0, 0.8333, 0.3577], ["N", 1.0, 0.3333, 0.3577], ["H", 0.3333, 1.0, 0.3362], ["H", 0.1667, 0.1667, 0.3362], ["H", 0.3333, 0.5, 0.3362], ["H", 0.5, 0.8333, 0.3362], ["H", 0.6667, 0.6667, 0.3362], ["H", 0.6667, 0.1667, 0.3362], ["H", 0.8333, 0.5, 0.3362], ["H", 0.0, 0.8333, 0.3362], ["H", 1.0, 0.3333, 0.3362], ["Ga", 0.9978, 0.4992, 0.9996], ["Ga", 0.1646, 0.8301, 0.0013], ["Ga", 0.9998, 0.9999, 0.9988], ["Ga", 0.1654, 0.3335, 0.9996], ["Ga", 0.3339, 0.6678, 0.9996], ["Ga", 0.3352, 0.1707, 0.0012], ["Ga", 0.499, 0.5014, 1.0], ["Ga", 0.6664, 0.8341, 0.9977], ["Ga", 0.4995, 0.9988, 0.9999], ["Ga", 0.6646, 0.3339, 0.9993], ["Ga", 0.8309, 0.6669, 0.9986], ["Ga", 0.8324, 0.1666, 0.0], ["N", 0.1654, 0.6641, 0.0137], ["N", 0.3324, 0.0003, 0.0134], ["N", 0.1657, 0.1673, 0.0134], ["N", 0.3313, 0.4996, 0.0133], ["N", 0.5003, 0.8332, 0.0134], ["N", 0.501, 0.3362, 0.014], ["N", 0.6659, 0.6685, 0.0129], ["N", 0.8334, 0.9999, 0.0125], ["N", 0.666, 0.1674, 0.0132], ["N", 0.8318, 0.5002, 0.013], ["N", 0.9979, 0.8331, 0.0131], ["N", 0.9989, 0.3329, 0.0132], ["Ga", 0.1667, 0.6659, 0.0545], ["Ga", 0.3336, 0.0001, 0.0544], ["Ga", 0.1662, 0.1667, 0.0543], ["Ga", 0.3331, 0.5, 0.0542], ["Ga", 0.5005, 0.8332, 0.0541], ["Ga", 0.5007, 0.3342, 0.0546], ["Ga", 0.6669, 0.6674, 0.0538], ["Ga", 0.8331, 0.9995, 0.0538], ["Ga", 0.6667, 0.167, 0.0542], ["Ga", 0.8332, 0.5002, 0.054], ["Ga", 0.9992, 0.8332, 0.0541], ["Ga", 0.0, 0.3334, 0.0542], ["N", 0.0, 0.5, 0.068], ["N", 0.1667, 0.8333, 0.068], ["N", 0.0, 0.0, 0.068], ["N", 0.1667, 0.3333, 0.068], ["N", 0.3333, 0.6667, 0.068], ["N", 0.3333, 0.1667, 0.068], ["N", 0.5, 0.5, 0.068], ["N", 0.6667, 0.8333, 0.068], ["N", 0.5, 0.0, 0.068], ["N", 0.6667, 0.3333, 0.068], ["N", 0.8333, 0.6667, 0.068], ["N", 0.8333, 0.1667, 0.068], ["Ga", 0.0, 0.5, 0.1091], ["Ga", 0.1667, 0.8333, 0.1091], ["Ga", 0.0, 0.0, 0.1091], ["Ga", 0.1667, 0.3333, 0.1091], ["Ga", 0.3333, 0.6667, 0.1091], ["Ga", 0.3333, 0.1667, 0.1091], ["Ga", 0.5, 0.5, 0.1091], ["Ga", 0.6667, 0.8333, 0.1091], ["Ga", 0.5, 0.0, 0.1091], ["Ga", 0.6667, 0.3333, 0.1091], ["Ga", 0.8333, 0.6667, 0.1091], ["Ga", 0.8333, 0.1667, 0.1091], ["N", 0.1667, 0.6667, 0.1225], ["N", 0.3333, 1.0, 0.1225], ["N", 0.1667, 0.1667, 0.1225], ["N", 0.3333, 0.5, 0.1225], ["N", 0.5, 0.8333, 0.1225], ["N", 0.5, 0.3333, 0.1225], ["N", 0.6667, 0.6667, 0.1225], ["N", 0.8333, 1.0, 0.1225], ["N", 0.6667, 0.1667, 0.1225], ["N", 0.8333, 0.5, 0.1225], ["N", 0.0, 0.8333, 0.1225], ["N", 1.0, 0.3333, 0.1225], ["Ga", 0.1667, 0.6667, 0.1636], ["Ga", 0.3333, 1.0, 0.1636], ["Ga", 0.1667, 0.1667, 0.1636], ["Ga", 0.3333, 0.5, 0.1636], ["Ga", 0.5, 0.8333, 0.1636], ["Ga", 0.5, 0.3333, 0.1636], ["Ga", 0.6667, 0.6667, 0.1636], ["Ga", 0.8333, 1.0, 0.1636], ["Ga", 0.6667, 0.1667, 0.1636], ["Ga", 0.8333, 0.5, 0.1636], ["Ga", 0.0, 0.8333, 0.1636], ["Ga", 1.0, 0.3333, 0.1636], ["N", 0.0, 0.5, 0.1771], ["N", 0.1667, 0.8333, 0.1771], ["N", 0.0, 0.0, 0.1771], ["N", 0.1667, 0.3333, 0.1771], ["N", 0.3333, 0.6667, 0.1771], ["N", 0.3333, 0.1667, 0.1771], ["N", 0.5, 0.5, 0.1771], ["N", 0.6667, 0.8333, 0.1771], ["N", 0.5, 0.0, 0.1771], ["N", 0.6667, 0.3333, 0.1771], ["N", 0.8333, 0.6667, 0.1771], ["N", 0.8333, 0.1667, 0.1771], ["Ga", 0.0, 0.5, 0.2182], ["Ga", 0.1667, 0.8333, 0.2182], ["Ga", 0.0, 0.0, 0.2182], ["Ga", 0.1667, 0.3333, 0.2182], ["Ga", 0.3333, 0.6667, 0.2182], ["Ga", 0.3333, 0.1667, 0.2182], ["Ga", 0.5, 0.5, 0.2182], ["Ga", 0.6667, 0.8333, 0.2182], ["Ga", 0.5, 0.0, 0.2182], ["Ga", 0.6667, 0.3333, 0.2182], ["Ga", 0.8333, 0.6667, 0.2182], ["Ga", 0.8333, 0.1667, 0.2182], ["N", 0.1667, 0.6667, 0.2316], ["N", 0.3333, 1.0, 0.2316], ["N", 0.1667, 0.1667, 0.2316], ["N", 0.3333, 0.5, 0.2316], ["N", 0.5, 0.8333, 0.2316], ["N", 0.5, 0.3333, 0.2316], ["N", 0.6667, 0.6667, 0.2316], ["N", 0.8333, 1.0, 0.2316], ["N", 0.6667, 0.1667, 0.2316], ["N", 0.8333, 0.5, 0.2316], ["N", 0.0, 0.8333, 0.2316], ["N", 1.0, 0.3333, 0.2316], ["H", 0.3333, 1.0, 0.2531], ["H", 0.1667, 0.1667, 0.2531], ["H", 0.3333, 0.5, 0.2531], ["H", 0.5, 0.8333, 0.2531], ["H", 0.6667, 0.6667, 0.2531], ["H", 0.6667, 0.1667, 0.2531], ["H", 0.8333, 0.5, 0.2531], ["H", 0.0, 0.8333, 0.2531], ["H", 1.0, 0.3333, 0.2531], ["O", 0.8244, 0.025, 0.9094], ["O", 0.9899, 0.318, 0.9073], ["O", 0.6419, 0.132, 0.6778], ["In", 0.1778, 0.8405, 0.7117], ["In", 0.4704, 0.6558, 0.7033], ["O", 0.3424, 0.18, 0.9622], ["Zn", 0.484, 0.3493, 0.7133], ["O", 0.1578, 0.828, 0.6296], ["O", 0.1428, 0.6846, 0.6795], ["Zn", 0.2701, 0.5326, 0.7603], ["O", 0.0204, 0.505, 0.6286], ["O", 0.6522, 0.3325, 0.6289], ["O", 0.8463, 0.0007, 0.6745], ["O", 0.0885, 0.1884, 0.7305], ["O", 0.1742, 0.1887, 0.9091], ["O", 0.6761, 0.3071, 0.7916], ["O", 0.541, 0.7142, 0.7438], ["In", 0.9932, 0.1844, 0.6529], ["In", 0.8499, 0.1613, 0.8705], ["Zn", 0.1815, 0.0174, 0.8957], ["Zn", 0.56, 0.3673, 0.8105], ["Zn", 0.9907, 0.637, 0.6502], ["O", 0.4577, 0.8162, 0.9109], ["O", 0.9264, 0.9025, 0.8149], ["O", 0.4608, 0.4306, 0.7893], ["O", 0.7785, 0.7805, 0.8619], ["In", 0.8306, 0.5419, 0.7216], ["O", 0.1658, 0.5203, 0.8608], ["Zn", 0.6622, 0.5095, 0.9394], ["In", 0.3387, 0.3401, 0.9369], ["Zn", 0.7305, 0.8726, 0.8339], ["Zn", 0.0119, 0.3137, 0.8047], ["O", 0.3241, 0.808, 0.8553], ["Zn", 0.3335, 0.8386, 0.9403], ["O", 0.0129, 0.8747, 0.6873], ["Zn", 0.6634, 0.9989, 0.941], ["Zn", 0.1844, 0.0018, 0.9486], ["Zn", 0.0876, 0.0882, 0.8306], ["Zn", 0.2111, 0.3269, 0.7028], ["Zn", 0.3305, 0.3259, 0.6465], ["Zn", 0.0632, 0.5868, 0.7663], ["O", 0.8111, 0.3308, 0.8699], ["Zn", 0.543, 0.5505, 0.7577], ["Zn", 0.6986, 0.8803, 0.7569], ["Zn", 0.3369, 0.4362, 0.819], ["In", 0.0535, 0.8816, 0.7784], ["O", 0.045, 0.2087, 0.8509], ["In", 0.2683, 0.2547, 0.763], ["O", 0.4943, 0.9925, 0.6284], ["O", 0.4954, 0.5039, 0.9612], ["O", 0.1625, 0.3362, 0.96], ["O", 0.9747, 0.6131, 0.85], ["In", 0.9925, 0.6805, 0.9364], ["O", 0.1449, 0.6447, 0.914], ["O", 0.4772, 0.1189, 0.8617], ["In", 0.3665, 0.8936, 0.7662], ["Zn", 0.4898, 0.1511, 0.9407], ["O", 0.9993, 0.996, 0.6283], ["O", 0.7771, 0.3292, 0.7266], ["O", 0.6244, 0.6482, 0.9132], ["Zn", 0.8035, 0.3157, 0.6826], ["Zn", 0.1217, 0.5219, 0.6991], ["O", 0.8296, 0.5069, 0.6776], ["O", 0.1447, 0.1025, 0.7912], ["O", 0.3298, 0.1589, 0.6275], ["O", 0.0918, 0.4695, 0.7378], ["O", 0.1739, 0.193, 0.6722], ["O", 0.6947, 0.9202, 0.7964], ["O", 0.6617, 0.8405, 0.9592], ["In", 0.3186, 0.9774, 0.8354], ["In", 0.329, 0.8243, 0.6541], ["O", 0.8328, 0.1675, 0.9604], ["O", 0.3178, 0.4993, 0.911], ["O", 0.5087, 0.8311, 0.6756], ["O", 0.378, 0.4289, 0.8558], ["O", 0.6331, 0.6608, 0.6737], ["In", 0.9904, 0.5047, 0.8859], ["O", 0.1633, 0.8244, 0.9623], ["O", 0.6384, 0.1569, 0.9129], ["In", 0.9981, 0.16, 0.9359], ["O", 0.3212, 0.9896, 0.6768], ["O", 0.8265, 0.1578, 0.6281], ["O", 0.6729, 0.84, 0.6266], ["O", 0.156, 0.9945, 0.8555], ["O", 0.3614, 0.8229, 0.7231], ["Zn", 0.1727, 0.5123, 0.9419], ["O", 0.265, 0.6833, 0.7815], ["In", 0.6702, 0.1004, 0.7987], ["O", 0.3505, 0.4447, 0.7328], ["O", 0.0199, 0.0102, 0.9599], ["Zn", 0.671, 0.0011, 0.6495], ["In", 0.8264, 0.8288, 0.6537], ["Zn", 0.9147, 0.0304, 0.7858], ["In", 0.8233, 0.4126, 0.828], ["In", 0.1708, 0.6544, 0.8266], ["O", 0.7693, 0.0206, 0.7257], ["O", 0.825, 0.6611, 0.9601], ["O", 0.4263, 0.2302, 0.744], ["O", 0.6418, 0.5188, 0.7286], ["O", 0.4887, 0.4958, 0.6273], ["O", 0.9955, 0.4946, 0.9605], ["O", 0.6532, 0.4289, 0.8446], ["O", 0.9829, 0.3194, 0.6863], ["Zn", 0.5091, 0.522, 0.8851], ["In", 0.6575, 0.4967, 0.6538], ["O", 0.285, 0.5105, 0.6803], ["O", 0.0032, 0.4933, 0.8017], ["O", 0.3161, 0.001, 0.9187], ["Zn", 0.6057, 0.2477, 0.7534], ["O", 0.671, 0.9832, 0.8563], ["Zn", 0.1812, 0.5032, 0.6439], ["In", 0.9652, 0.794, 0.8504], ["Zn", 0.5108, 0.6758, 0.6431], ["O", 0.3423, 0.6723, 0.6273], ["O", 0.8906, 0.1837, 0.7749], ["O", 0.8358, 0.6673, 0.6302], ["O", 0.4505, 0.0082, 0.8027], ["In", 0.8046, 0.8293, 0.9054], ["In", 0.9429, 0.9885, 0.7138], ["In", 0.1875, 0.3511, 0.8799], ["O", 0.0069, 0.6863, 0.7412], ["O", 0.2175, 0.9451, 0.7499], ["In", 0.8192, 0.3266, 0.9375], ["O", 0.8305, 0.4965, 0.9139], ["O", 0.5117, 0.3674, 0.9097], ["O", 0.3344, 0.6707, 0.9608], ["O", 0.6536, 0.3296, 0.9603], ["In", 0.9219, 0.2511, 0.7342], ["O", 0.5723, 0.0543, 0.753], ["In", 0.4975, 0.1612, 0.6531], ["In", 0.1617, 0.0041, 0.6543], ["Zn", 0.3025, 0.6721, 0.888], ["O", 0.202, 0.3861, 0.7904], ["In", 0.5128, 0.9734, 0.882], ["O", 0.9954, 0.8295, 0.9039], ["In", 0.5691, 0.9855, 0.7115], ["Zn", 0.5017, 0.6791, 0.9406], ["O", 0.896, 0.8924, 0.754], ["O", 0.137, 0.8203, 0.8111], ["In", 0.6161, 0.3055, 0.8821], ["O", 0.4825, 0.3288, 0.6742], ["O", 0.168, 0.3356, 0.6267], ["O", 0.4997, 0.997, 0.9612], ["O", 0.8361, 0.2243, 0.8255]]}, "structure_after_r2scan": {"lattice_angstrom": [[9.567, 5.524, 0.0], [-9.567, 5.524, 0.0], [0.0, 0.0, 47.612]], "sites_fractional": [["Ga", 0.0012, 0.4988, 0.5911], ["Ga", 0.1643, 0.8324, 0.5903], ["Ga", 0.9992, 0.0004, 0.5887], ["Ga", 0.1648, 0.3337, 0.5882], ["Ga", 0.3323, 0.6681, 0.5883], ["Ga", 0.3331, 0.1653, 0.5887], ["Ga", 0.4975, 0.4986, 0.5887], ["Ga", 0.6673, 0.8356, 0.5881], ["Ga", 0.4986, 0.9992, 0.5896], ["Ga", 0.6657, 0.3324, 0.5904], ["Ga", 0.8337, 0.6665, 0.5898], ["Ga", 0.8311, 0.1664, 0.5901], ["N", 0.1652, 0.6673, 0.5761], ["N", 0.3314, 0.9976, 0.5761], ["N", 0.1666, 0.1669, 0.5758], ["N", 0.3322, 0.5009, 0.5755], ["N", 0.4995, 0.8342, 0.5756], ["N", 0.4994, 0.333, 0.5758], ["N", 0.6667, 0.666, 0.5762], ["N", 0.8341, 0.0016, 0.5755], ["N", 0.6646, 0.1661, 0.5763], ["N", 0.834, 0.4995, 0.5771], ["N", 0.9989, 0.8329, 0.5762], ["N", 0.9976, 0.3326, 0.576], ["Ga", 0.166, 0.6667, 0.5351], ["Ga", 0.333, 0.9993, 0.535], ["Ga", 0.1667, 0.1667, 0.5347], ["Ga", 0.3333, 0.5002, 0.5346], ["Ga", 0.4999, 0.8338, 0.5346], ["Ga", 0.5003, 0.3333, 0.5349], ["Ga", 0.667, 0.6666, 0.5349], ["Ga", 0.8338, 0.0008, 0.5347], ["Ga", 0.6665, 0.1667, 0.5352], ["Ga", 0.8336, 0.4998, 0.5356], ["Ga", 0.0, 0.8331, 0.535], ["Ga", 0.9992, 0.3334, 0.5351], ["N", 0.0, 0.5, 0.5213], ["N", 0.1667, 0.8333, 0.5213], ["N", 0.0, 0.0, 0.5213], ["N", 0.1667, 0.3333, 0.5213], ["N", 0.3333, 0.6667, 0.5213], ["N", 0.3333, 0.1667, 0.5213], ["N", 0.5, 0.5, 0.5213], ["N", 0.6667, 0.8333, 0.5213], ["N", 0.5, 0.0, 0.5213], ["N", 0.6667, 0.3333, 0.5213], ["N", 0.8333, 0.6667, 0.5213], ["N", 0.8333, 0.1667, 0.5213], ["Ga", 0.0, 0.5, 0.4802], ["Ga", 0.1667, 0.8333, 0.4802], ["Ga", 0.0, 0.0, 0.4802], ["Ga", 0.1667, 0.3333, 0.4802], ["Ga", 0.3333, 0.6667, 0.4802], ["Ga", 0.3333, 0.1667, 0.4802], ["Ga", 0.5, 0.5, 0.4802], ["Ga", 0.6667, 0.8333, 0.4802], ["Ga", 0.5, 0.0, 0.4802], ["Ga", 0.6667, 0.3333, 0.4802], ["Ga", 0.8333, 0.6667, 0.4802], ["Ga", 0.8333, 0.1667, 0.4802], ["N", 0.1667, 0.6667, 0.4668], ["N", 0.3333, 1.0, 0.4668], ["N", 0.1667, 0.1667, 0.4668], ["N", 0.3333, 0.5, 0.4668], ["N", 0.5, 0.8333, 0.4668], ["N", 0.5, 0.3333, 0.4668], ["N", 0.6667, 0.6667, 0.4668], ["N", 0.8333, 1.0, 0.4668], ["N", 0.6667, 0.1667, 0.4668], ["N", 0.8333, 0.5, 0.4668], ["N", 0.0, 0.8333, 0.4668], ["N", 1.0, 0.3333, 0.4668], ["Ga", 0.1667, 0.6667, 0.4257], ["Ga", 0.3333, 1.0, 0.4257], ["Ga", 0.1667, 0.1667, 0.4257], ["Ga", 0.3333, 0.5, 0.4257], ["Ga", 0.5, 0.8333, 0.4257], ["Ga", 0.5, 0.3333, 0.4257], ["Ga", 0.6667, 0.6667, 0.4257], ["Ga", 0.8333, 1.0, 0.4257], ["Ga", 0.6667, 0.1667, 0.4257], ["Ga", 0.8333, 0.5, 0.4257], ["Ga", 0.0, 0.8333, 0.4257], ["Ga", 1.0, 0.3333, 0.4257], ["N", 0.0, 0.5, 0.4122], ["N", 0.1667, 0.8333, 0.4122], ["N", 0.0, 0.0, 0.4122], ["N", 0.1667, 0.3333, 0.4122], ["N", 0.3333, 0.6667, 0.4122], ["N", 0.3333, 0.1667, 0.4122], ["N", 0.5, 0.5, 0.4122], ["N", 0.6667, 0.8333, 0.4122], ["N", 0.5, 0.0, 0.4122], ["N", 0.6667, 0.3333, 0.4122], ["N", 0.8333, 0.6667, 0.4122], ["N", 0.8333, 0.1667, 0.4122], ["Ga", 0.0, 0.5, 0.3711], ["Ga", 0.1667, 0.8333, 0.3711], ["Ga", 0.0, 0.0, 0.3711], ["Ga", 0.1667, 0.3333, 0.3711], ["Ga", 0.3333, 0.6667, 0.3711], ["Ga", 0.3333, 0.1667, 0.3711], ["Ga", 0.5, 0.5, 0.3711], ["Ga", 0.6667, 0.8333, 0.3711], ["Ga", 0.5, 0.0, 0.3711], ["Ga", 0.6667, 0.3333, 0.3711], ["Ga", 0.8333, 0.6667, 0.3711], ["Ga", 0.8333, 0.1667, 0.3711], ["N", 0.1667, 0.6667, 0.3577], ["N", 0.3333, 1.0, 0.3577], ["N", 0.1667, 0.1667, 0.3577], ["N", 0.3333, 0.5, 0.3577], ["N", 0.5, 0.8333, 0.3577], ["N", 0.5, 0.3333, 0.3577], ["N", 0.6667, 0.6667, 0.3577], ["N", 0.8333, 1.0, 0.3577], ["N", 0.6667, 0.1667, 0.3577], ["N", 0.8333, 0.5, 0.3577], ["N", 0.0, 0.8333, 0.3577], ["N", 1.0, 0.3333, 0.3577], ["H", 0.3333, 1.0, 0.3362], ["H", 0.1667, 0.1667, 0.3362], ["H", 0.3333, 0.5, 0.3362], ["H", 0.5, 0.8333, 0.3362], ["H", 0.6667, 0.6667, 0.3362], ["H", 0.6667, 0.1667, 0.3362], ["H", 0.8333, 0.5, 0.3362], ["H", 0.0, 0.8333, 0.3362], ["H", 1.0, 0.3333, 0.3362], ["Ga", 0.9993, 0.4996, 0.9998], ["Ga", 0.1654, 0.83, 0.0012], ["Ga", 0.0008, 0.9997, 0.9989], ["Ga", 0.167, 0.3336, 0.0001], ["Ga", 0.3344, 0.6673, 0.9994], ["Ga", 0.3362, 0.17, 0.0015], ["Ga", 0.4999, 0.5011, 0.0006], ["Ga", 0.6677, 0.8342, 0.9975], ["Ga", 0.5, 0.9987, 0.9998], ["Ga", 0.6659, 0.3336, 0.9996], ["Ga", 0.8324, 0.6665, 0.9986], ["Ga", 0.8335, 0.1666, 0.0003], ["N", 0.1668, 0.6645, 0.0136], ["N", 0.3332, 0.9997, 0.0134], ["N", 0.1667, 0.167, 0.0135], ["N", 0.3325, 0.5002, 0.0135], ["N", 0.5014, 0.833, 0.0131], ["N", 0.5023, 0.3357, 0.0141], ["N", 0.6678, 0.669, 0.0127], ["N", 0.8343, 0.9997, 0.0125], ["N", 0.6667, 0.1668, 0.0132], ["N", 0.8331, 0.5002, 0.0131], ["N", 0.9988, 0.8329, 0.013], ["N", 0.0001, 0.3332, 0.0133], ["Ga", 0.1669, 0.666, 0.0545], ["Ga", 0.3337, 0.9999, 0.0545], ["Ga", 0.1662, 0.1666, 0.0544], ["Ga", 0.3331, 0.5002, 0.0544], ["Ga", 0.5006, 0.8332, 0.054], ["Ga", 0.5008, 0.3341, 0.0547], ["Ga", 0.6673, 0.6677, 0.0539], ["Ga", 0.8332, 0.9994, 0.0539], ["Ga", 0.6666, 0.1668, 0.0542], ["Ga", 0.8333, 0.5003, 0.0541], ["Ga", 0.9993, 0.8332, 0.0541], ["Ga", 0.0001, 0.3335, 0.0543], ["N", 0.0, 0.5, 0.068], ["N", 0.1667, 0.8333, 0.068], ["N", 0.0, 0.0, 0.068], ["N", 0.1667, 0.3333, 0.068], ["N", 0.3333, 0.6667, 0.068], ["N", 0.3333, 0.1667, 0.068], ["N", 0.5, 0.5, 0.068], ["N", 0.6667, 0.8333, 0.068], ["N", 0.5, 0.0, 0.068], ["N", 0.6667, 0.3333, 0.068], ["N", 0.8333, 0.6667, 0.068], ["N", 0.8333, 0.1667, 0.068], ["Ga", 0.0, 0.5, 0.1091], ["Ga", 0.1667, 0.8333, 0.1091], ["Ga", 0.0, 0.0, 0.1091], ["Ga", 0.1667, 0.3333, 0.1091], ["Ga", 0.3333, 0.6667, 0.1091], ["Ga", 0.3333, 0.1667, 0.1091], ["Ga", 0.5, 0.5, 0.1091], ["Ga", 0.6667, 0.8333, 0.1091], ["Ga", 0.5, 0.0, 0.1091], ["Ga", 0.6667, 0.3333, 0.1091], ["Ga", 0.8333, 0.6667, 0.1091], ["Ga", 0.8333, 0.1667, 0.1091], ["N", 0.1667, 0.6667, 0.1225], ["N", 0.3333, 1.0, 0.1225], ["N", 0.1667, 0.1667, 0.1225], ["N", 0.3333, 0.5, 0.1225], ["N", 0.5, 0.8333, 0.1225], ["N", 0.5, 0.3333, 0.1225], ["N", 0.6667, 0.6667, 0.1225], ["N", 0.8333, 1.0, 0.1225], ["N", 0.6667, 0.1667, 0.1225], ["N", 0.8333, 0.5, 0.1225], ["N", 0.0, 0.8333, 0.1225], ["N", 1.0, 0.3333, 0.1225], ["Ga", 0.1667, 0.6667, 0.1636], ["Ga", 0.3333, 1.0, 0.1636], ["Ga", 0.1667, 0.1667, 0.1636], ["Ga", 0.3333, 0.5, 0.1636], ["Ga", 0.5, 0.8333, 0.1636], ["Ga", 0.5, 0.3333, 0.1636], ["Ga", 0.6667, 0.6667, 0.1636], ["Ga", 0.8333, 1.0, 0.1636], ["Ga", 0.6667, 0.1667, 0.1636], ["Ga", 0.8333, 0.5, 0.1636], ["Ga", 0.0, 0.8333, 0.1636], ["Ga", 1.0, 0.3333, 0.1636], ["N", 0.0, 0.5, 0.1771], ["N", 0.1667, 0.8333, 0.1771], ["N", 0.0, 0.0, 0.1771], ["N", 0.1667, 0.3333, 0.1771], ["N", 0.3333, 0.6667, 0.1771], ["N", 0.3333, 0.1667, 0.1771], ["N", 0.5, 0.5, 0.1771], ["N", 0.6667, 0.8333, 0.1771], ["N", 0.5, 0.0, 0.1771], ["N", 0.6667, 0.3333, 0.1771], ["N", 0.8333, 0.6667, 0.1771], ["N", 0.8333, 0.1667, 0.1771], ["Ga", 0.0, 0.5, 0.2182], ["Ga", 0.1667, 0.8333, 0.2182], ["Ga", 0.0, 0.0, 0.2182], ["Ga", 0.1667, 0.3333, 0.2182], ["Ga", 0.3333, 0.6667, 0.2182], ["Ga", 0.3333, 0.1667, 0.2182], ["Ga", 0.5, 0.5, 0.2182], ["Ga", 0.6667, 0.8333, 0.2182], ["Ga", 0.5, 0.0, 0.2182], ["Ga", 0.6667, 0.3333, 0.2182], ["Ga", 0.8333, 0.6667, 0.2182], ["Ga", 0.8333, 0.1667, 0.2182], ["N", 0.1667, 0.6667, 0.2316], ["N", 0.3333, 1.0, 0.2316], ["N", 0.1667, 0.1667, 0.2316], ["N", 0.3333, 0.5, 0.2316], ["N", 0.5, 0.8333, 0.2316], ["N", 0.5, 0.3333, 0.2316], ["N", 0.6667, 0.6667, 0.2316], ["N", 0.8333, 1.0, 0.2316], ["N", 0.6667, 0.1667, 0.2316], ["N", 0.8333, 0.5, 0.2316], ["N", 0.0, 0.8333, 0.2316], ["N", 1.0, 0.3333, 0.2316], ["H", 0.3333, 1.0, 0.2531], ["H", 0.1667, 0.1667, 0.2531], ["H", 0.3333, 0.5, 0.2531], ["H", 0.5, 0.8333, 0.2531], ["H", 0.6667, 0.6667, 0.2531], ["H", 0.6667, 0.1667, 0.2531], ["H", 0.8333, 0.5, 0.2531], ["H", 0.0, 0.8333, 0.2531], ["H", 1.0, 0.3333, 0.2531], ["O", 0.8275, 0.0296, 0.9094], ["O", 0.009, 0.3317, 0.9102], ["O", 0.6414, 0.1343, 0.6804], ["In", 0.1712, 0.8605, 0.712], ["In", 0.5322, 0.6739, 0.7059], ["O", 0.3442, 0.1779, 0.9625], ["Zn", 0.4793, 0.3448, 0.7136], ["O", 0.1569, 0.8313, 0.6298], ["O", 0.1447, 0.6976, 0.6807], ["Zn", 0.3, 0.5417, 0.7636], ["O", 0.0221, 0.5066, 0.6295], ["O", 0.6539, 0.3323, 0.629], ["O", 0.8375, 0.0032, 0.6744], ["O", 0.0544, 0.1667, 0.728], ["O", 0.18, 0.1866, 0.9103], ["O", 0.6908, 0.3126, 0.795], ["O", 0.4897, 0.6521, 0.749], ["In", 0.9907, 0.1857, 0.6529], ["In", 0.8567, 0.1503, 0.8688], ["Zn", 0.1904, 0.0228, 0.8942], ["Zn", 0.5904, 0.3948, 0.8133], ["Zn", 0.9909, 0.6371, 0.651], ["O", 0.4654, 0.82, 0.9104], ["O", 0.9234, 0.8615, 0.8174], ["O", 0.5196, 0.4989, 0.7978], ["O", 0.7714, 0.7845, 0.8652], ["In", 0.8334, 0.5609, 0.721], ["O", 0.1787, 0.52, 0.8605], ["Zn", 0.6623, 0.5072, 0.9402], ["In", 0.3434, 0.3393, 0.9374], ["Zn", 0.7374, 0.865, 0.8332], ["Zn", 0.0283, 0.3193, 0.7988], ["O", 0.333, 0.8125, 0.855], ["Zn", 0.3334, 0.8376, 0.9395], ["O", 0.0033, 0.8749, 0.6872], ["Zn", 0.6634, 0.0003, 0.9409], ["Zn", 0.1844, 0.0016, 0.9481], ["Zn", 0.0674, 0.0604, 0.8302], ["Zn", 0.2006, 0.3257, 0.7005], ["Zn", 0.3318, 0.3277, 0.6465], ["Zn", 0.09, 0.6067, 0.7661], ["O", 0.8263, 0.3227, 0.8691], ["Zn", 0.5275, 0.4913, 0.7588], ["Zn", 0.6589, 0.8174, 0.7619], ["Zn", 0.3511, 0.4344, 0.8194], ["In", 0.0347, 0.8683, 0.7788], ["O", 0.0494, 0.1805, 0.856], ["In", 0.2398, 0.1986, 0.7563], ["O", 0.4937, 0.9949, 0.629], ["O", 0.4971, 0.5028, 0.962], ["O", 0.1669, 0.3353, 0.9606], ["O", 0.9967, 0.6205, 0.8494], ["In", 0.9955, 0.6777, 0.936], ["O", 0.1526, 0.6491, 0.9137], ["O", 0.4822, 0.1246, 0.8631], ["In", 0.3583, 0.9061, 0.7694], ["Zn", 0.4913, 0.1523, 0.9398], ["O", 0.9982, 0.9996, 0.6281], ["O", 0.7955, 0.3552, 0.7279], ["O", 0.6264, 0.644, 0.9145], ["Zn", 0.8067, 0.3216, 0.683], ["Zn", 0.1884, 0.5822, 0.703], ["O", 0.8299, 0.5114, 0.6779], ["O", 0.1027, 0.0916, 0.7895], ["O", 0.3315, 0.1608, 0.6277], ["O", 0.1282, 0.494, 0.7385], ["O", 0.1732, 0.1928, 0.6713], ["O", 0.7118, 0.9241, 0.7958], ["O", 0.6648, 0.8406, 0.9587], ["In", 0.3283, 0.9846, 0.8356], ["In", 0.3258, 0.8269, 0.6539], ["O", 0.8355, 0.1666, 0.9607], ["O", 0.3263, 0.4982, 0.9111], ["O", 0.4971, 0.8276, 0.6764], ["O", 0.3842, 0.4177, 0.8568], ["O", 0.6465, 0.6682, 0.6717], ["In", 0.0027, 0.5019, 0.8854], ["O", 0.1631, 0.824, 0.9622], ["O", 0.6446, 0.1581, 0.913], ["In", 0.0027, 0.1619, 0.9362], ["O", 0.3202, 0.9955, 0.6774], ["O", 0.8228, 0.1572, 0.6285], ["O", 0.6662, 0.8387, 0.6269], ["O", 0.1552, 0.9792, 0.8548], ["O", 0.3365, 0.8306, 0.7269], ["Zn", 0.1721, 0.5068, 0.9408], ["O", 0.2853, 0.6913, 0.7839], ["In", 0.6824, 0.1024, 0.8001], ["O", 0.3299, 0.3803, 0.7308], ["O", 0.0183, 0.0079, 0.9599], ["Zn", 0.6667, 0.0006, 0.6509], ["In", 0.828, 0.8351, 0.6518], ["Zn", 0.9071, 0.0392, 0.7784], ["In", 0.8455, 0.4127, 0.8279], ["In", 0.1883, 0.6616, 0.8257], ["O", 0.6812, 0.8878, 0.7224], ["O", 0.8284, 0.6587, 0.9599], ["O", 0.4703, 0.2767, 0.7516], ["O", 0.6413, 0.5452, 0.7242], ["O", 0.4886, 0.4973, 0.6279], ["O", 0.998, 0.4963, 0.9607], ["O", 0.6873, 0.445, 0.8475], ["O", 0.9872, 0.3236, 0.6863], ["Zn", 0.514, 0.5191, 0.8859], ["In", 0.66, 0.4979, 0.6529], ["O", 0.3036, 0.5236, 0.6816], ["O", 0.02, 0.5, 0.8004], ["O", 0.3159, 0.9995, 0.9186], ["Zn", 0.6333, 0.255, 0.7553], ["O", 0.6721, 0.9873, 0.8527], ["Zn", 0.1807, 0.5024, 0.6463], ["In", 0.9513, 0.7773, 0.8565], ["Zn", 0.502, 0.6752, 0.6447], ["O", 0.3367, 0.672, 0.6277], ["O", 0.8801, 0.1941, 0.7695], ["O", 0.8376, 0.6689, 0.6298], ["O", 0.4689, 0.0226, 0.804], ["In", 0.8022, 0.8307, 0.9091], ["In", 0.9035, 0.9654, 0.7139], ["In", 0.1956, 0.3477, 0.8799], ["O", 0.0115, 0.6992, 0.7433], ["O", 0.2084, 0.9882, 0.7482], ["In", 0.8245, 0.327, 0.9379], ["O", 0.8377, 0.4928, 0.9122], ["O", 0.5187, 0.3629, 0.9109], ["O", 0.3338, 0.6686, 0.9605], ["O", 0.6585, 0.3297, 0.9606], ["In", 0.9535, 0.2935, 0.7321], ["O", 0.5726, 0.056, 0.7525], ["In", 0.5002, 0.1636, 0.6538], ["In", 0.161, 0.0065, 0.6539], ["Zn", 0.3111, 0.6744, 0.8876], ["O", 0.2205, 0.3821, 0.7897], ["In", 0.5218, 0.9769, 0.8813], ["O", 0.9916, 0.8256, 0.9039], ["In", 0.5485, 0.9722, 0.7123], ["Zn", 0.5004, 0.6759, 0.9408], ["O", 0.8748, 0.8741, 0.7545], ["O", 0.1823, 0.8446, 0.8023], ["In", 0.6336, 0.312, 0.8828], ["O", 0.4877, 0.33, 0.6747], ["O", 0.1669, 0.3378, 0.6273], ["O", 0.4996, 0.9968, 0.961], ["O", 0.8678, 0.2247, 0.8233]]}, "definitions": "The barrier for holes is the channel's valence edge less the insulator's, and that for electrons is the insulator's conduction edge less the channel's. By our own rule, the glass's valence edge passes over one filled level for every 20 anions, which in oxides usually puts it 0.2 to 0.7 eV under the highest, and with nitrogen can put it further. Its conduction edge passes over up to as many empty levels that are spread over fewer than ten atoms.", "run_times": ["r²SCAN and HSE06 on the channel's crystal (4 atoms): 11 s on 16 vCPUs (Intel Xeon).", "melt, quench and vibrations of the glass with PET-MAD, 6 runs (126 atoms): 2,170 to 3,081 s each on 4 vCPUs (AMD EPYC).", "r²SCAN relaxation of the glass in the DFT code, 6 runs (126 atoms): 197 to 872 s each on 16 vCPUs (AMD EPYC).", "levels of the glass in the DFT code, once with HSE06 and twice with dielectric-dependent PBE0, 6 runs (126 atoms): 428 to 896 s each on 16 vCPUs (AMD EPYC, Intel Xeon).", "melt and quench of the insulator on the channel with PET-MAD, 10 runs (312 atoms): 725 to 1,678 s each on 16 vCPUs (AMD EPYC, Intel Xeon).", "r²SCAN relaxation of the stack in the DFT code, 10 runs (402 atoms): 415 to 850 s each on 16 vCPUs (AMD EPYC, Intel Xeon)."]}